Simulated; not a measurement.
{"formula": "Ca2CuF8", "space_group": "C2/m", "property": "infrared spectrum", "method": {"name": "r²SCAN, from the harmonic vibrations at Γ and the Born charges, with those charges from Berry phases, and with the electronic permittivity in HSE06", "program": "dft", "known_error": "In our tests of r²SCAN on 200 measured infrared and Raman lines of 41 crystals, half of the frequencies were within 1.6% and nine in ten within 7%, soft ones worst, but no intensity was compared with a measurement; none of those tests was on a magnet."}, "notes": ["In our tests HSE06's electronic permittivity was 5% below the measured one in MnO, and 7 to 25% below PBEsol+U's in four oxides.", "By symmetry, the optical modes are 9Ag + 6Bg, seen in Raman spectra alone; and 6Au + 9Bu, seen in infrared spectra alone.", "Only a few kinds of bond are examined in naming a mode's motion, so it may also stretch others.", "The lines are at their harmonic, transverse frequencies. Stability away from Γ wasn't calculated. Intensities are areas, averaged over directions and for a mole of the formula as it's written. A relative one has the largest as 100, and is null where symmetry forbids the line. Brackets give the direction of the field that is absorbed. Only the main shares of the kinetic energy are given.", "The remaining notes are on the crystal's structure and ground state.", "r²SCAN can choose the wrong magnetic order, or give one to a crystal that really has none."], "caution": "The crystal's structure or ground state is in some doubt; see the notes after the results.", "values": {"infrared_active_lines": 15, "strongest_line_cm-1": 297, "its_intensity_km_per_mol": 568, "total_intensity_km_per_mol": 2715, "highest_polar_longitudinal_frequency_cm-1": 721, "lines": [{"frequency_cm-1": 59, "symmetry": "Bg", "relative_intensity": null, "raman_active": true, "kinetic_energy": "F 100%", "motion": "turns CuF₆ groups"}, {"frequency_cm-1": 111, "symmetry": "Bu (⊥ b)", "relative_intensity": 11, "raman_active": false, "kinetic_energy": "F 47%, Ca 40%"}, {"frequency_cm-1": 118, "symmetry": "Bg", "relative_intensity": null, "raman_active": true, "kinetic_energy": "F 98%"}, {"frequency_cm-1": 130, "symmetry": "Au (∥ b)", "relative_intensity": 0, "raman_active": false, "kinetic_energy": "F 79%"}, {"frequency_cm-1": 151, "symmetry": "Ag", "relative_intensity": null, "raman_active": true, "kinetic_energy": "F 95%", "motion": "turns CuF₆ groups"}, {"frequency_cm-1": 175, "symmetry": "Ag", "relative_intensity": null, "raman_active": true, "kinetic_energy": "Ca 85%, F 15%"}, {"frequency_cm-1": 175, "symmetry": "Bg", "relative_intensity": null, "raman_active": true, "kinetic_energy": "F 64%, Ca 36%", "motion": "turns CuF₆ groups"}, {"frequency_cm-1": 180, "symmetry": "Bu (⊥ b)", "relative_intensity": 30, "raman_active": false, "kinetic_energy": "Ca 43%, F 43%"}, {"frequency_cm-1": 202, "symmetry": "Au (∥ b)", "relative_intensity": 39, "raman_active": false, "kinetic_energy": "F 67%, Ca 33%"}, {"frequency_cm-1": 218, "symmetry": "Bg", "relative_intensity": null, "raman_active": true, "kinetic_energy": "Ca 55%, F 45%"}, {"frequency_cm-1": 222, "symmetry": "Au (∥ b)", "relative_intensity": 6, "raman_active": false, "kinetic_energy": "F 97%", "motion": "bends CuF₆ groups"}, {"frequency_cm-1": 250, "symmetry": "Bg", "relative_intensity": null, "raman_active": true, "kinetic_energy": "F 96%", "motion": "bends CuF₆ groups"}, {"frequency_cm-1": 252, "symmetry": "Bu (⊥ b)", "relative_intensity": 1, "raman_active": false, "kinetic_energy": "F 95%", "motion": "bends CuF₆ groups"}, {"frequency_cm-1": 256, "symmetry": "Ag", "relative_intensity": null, "raman_active": true, "kinetic_energy": "Ca 79%, F 21%"}, {"frequency_cm-1": 261, "symmetry": "Au (∥ b)", "relative_intensity": 33, "raman_active": false, "kinetic_energy": "F 60%, Ca 29%", "motion": "bends CuF₆ groups"}, {"frequency_cm-1": 289, "symmetry": "Ag", "relative_intensity": null, "raman_active": true, "kinetic_energy": "F 96%", "motion": "bends CuF₆ groups"}, {"frequency_cm-1": 293, "symmetry": "Au (∥ b)", "relative_intensity": 0, "raman_active": false, "kinetic_energy": "F 85%, Cu 15%", "motion": "bends CuF₆ groups"}, {"frequency_cm-1": 297, "symmetry": "Bu (⊥ b)", "relative_intensity": 100, "raman_active": false, "kinetic_energy": "F 70%, Ca 27%"}, {"frequency_cm-1": 301, "symmetry": "Bg", "relative_intensity": null, "raman_active": true, "kinetic_energy": "F 97%", "motion": "stretches Cu–F antisymmetrically"}, {"frequency_cm-1": 305, "symmetry": "Ag", "relative_intensity": null, "raman_active": true, "kinetic_energy": "F 97%", "motion": "bends CuF₆ groups"}, {"frequency_cm-1": 306, "symmetry": "Bu (⊥ b)", "relative_intensity": 14, "raman_active": false, "kinetic_energy": "F 73%, Cu 21%", "motion": "bends CuF₆ groups"}, {"frequency_cm-1": 328, "symmetry": "Bu (⊥ b)", "relative_intensity": 45, "raman_active": false, "kinetic_energy": "F 68%, Ca 18%"}, {"frequency_cm-1": 347, "symmetry": "Ag", "relative_intensity": null, "raman_active": true, "kinetic_energy": "F 85%, Ca 15%"}, {"frequency_cm-1": 363, "symmetry": "Ag", "relative_intensity": null, "raman_active": true, "kinetic_energy": "F 90%"}, {"frequency_cm-1": 375, "symmetry": "Bu (⊥ b)", "relative_intensity": 29, "raman_active": false, "kinetic_energy": "F 76%"}, {"frequency_cm-1": 476, "symmetry": "Au (∥ b)", "relative_intensity": 70, "raman_active": false, "kinetic_energy": "F 60%, Cu 40%", "motion": "stretches Cu–F antisymmetrically"}, {"frequency_cm-1": 490, "symmetry": "Ag", "relative_intensity": null, "raman_active": true, "kinetic_energy": "F 100%", "motion": "stretches Cu–F"}, {"frequency_cm-1": 499, "symmetry": "Bu (⊥ b)", "relative_intensity": 63, "raman_active": false, "kinetic_energy": "F 61%, Cu 38%", "motion": "stretches Cu–F antisymmetrically"}, {"frequency_cm-1": 571, "symmetry": "Ag", "relative_intensity": null, "raman_active": true, "kinetic_energy": "F 100%", "motion": "stretches Cu–F"}, {"frequency_cm-1": 702, "symmetry": "Bu (⊥ b)", "relative_intensity": 35, "raman_active": false, "kinetic_energy": "F 64%, Cu 36%", "motion": "stretches Cu–F antisymmetrically"}]}, "structure": {"cell": {"a": 9.458, "b": 7.185, "c": 4.435, "beta": 110.17}, "sites": [["Ca", "4i", 0.3409, 0, 0.6407], ["Cu", "2a", 0, 0, 0], ["F", "4i", 0.1124, 0, 0.7626], ["F", "4i", 0.4082, 0, 0.1903], ["F", "8j", 0.1301, 0.177, 0.2621]], "relaxed_in": "r²SCAN", "starting_structure": "a calculated one from the Alexandria database"}, "ground_state": {"method": "r²SCAN", "program": "dft", "energy_above_hull_meV_per_atom": 40, "magnetic_order": "antiferromagnetic"}, "notes_on_the_results": {"notes": ["The Born charges, as means over directions and each element's atoms, are 2.64 for Ca, 2.13 for Cu and −0.93 for F. A line's dipole needn't follow from the mean Born charges, since their principal values run from −1.80 to −0.03 for F.", "The remaining notes are on the crystal's structure and ground state.", "Without a U, the gap in r²SCAN of a compound with moments on an open d shell can be several times too narrow."]}, "run_times": {"this_property": ["r²SCAN finite-difference Γ-point phonons with their ground state (22 atoms, 144 k-points, spin-polarised): 11 min on 16 vCPUs (Intel Xeon).", "r²SCAN single point with Berry-phase polarisation, 21 runs (22 atoms, 245 k-points, spin-polarised): 20 s to 2.5 min each on 16 vCPUs, summing to 27 min.", "HSE06 single point (22 atoms, 30 k-points, spin-polarised): 75 s on 16 vCPUs (Intel Xeon).", "HSE06 DFPT permittivity and Born charges with their ground state (22 atoms, 30 k-points, further k-points of its own for the field's response, spin-polarised): 8.2 min on 32 vCPUs (AMD EPYC).", "Together these used 15 vCPU-hours."]}}